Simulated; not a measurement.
{"defect": "interstitial H", "place": "0.6 Å into the Si from interface 1, the upper (001) face of Si under HfSiO₄", "stack": "HfSiO₄ on Si(001)", "series": ["interstitial H in a stack of HfSiO₄ on Si(001), by its depth at interface 1, the upper (001) face of Si under HfSiO₄"], "model": "The clean cell has 234 atoms and is 10.9 × 10.9 Å in the plane. It repeats 17 Å of Si and 16 Å of amorphous HfSiO₄, with no vacuum. The cell is a periodic stack of 17 Å of Si(001), at its own r²SCAN lattice in the plane, and 16 Å of amorphous HfSiO₄, of about 5.5 g/cm³. The channel's two faces have 24 Si–O and 4 Si–H bonds, and 2 Si–Si between their own atoms. The film has just enough oxygen to close every shell. The learned potentials NEP89 and PET-MAD melted the film and cooled it over about 160 ps, with restraints that kept the faces' chosen bonds, the layers and a small dipole, and kept it from crystallising. It was chosen from several such quenches for a clean gap and a weak field in the channel, in r²SCAN. r²SCAN made and undid 24 defects in it, to let it settle, and relaxed its atoms and its period. A real interface has many local structures, and this is only one model.", "method": "Plane-wave PAW DFT in our DFT code, with waves that fade out about a cutoff of 510 eV and end at 561, the one k-point (¼, ¼, ¼) and 0.01 eV of Gaussian smearing. The meta-GGA r²SCAN and the screened hybrid HSE06 each relaxed all the atoms, at a fixed lattice. The learned potential PET-MAD, which knows no charge, relaxed 86 starts near this site and proposed 26 forms. Rough neutral single points, and then the relaxed states' orbitals, suggested which charges could be stable with the Fermi level between about -1.6 and 2.7 eV on HSE06's scale below. No charge past ±4 was tried, nor past ±2 in a cell that differs from the clean one only by an O atom or an added H. r²SCAN relaxed the likeliest forms, and some that were built by rule, with the charge +1, 0 or −1. In each charge that it held, it also relaxed any new form among the lowest two that another learned potential found from those forms and 32 or more distortions. That search had two rounds, whose starts and forms are counted together, repeats included. The second had more and other distortions, and handed up to twice as many forms to r²SCAN. HSE06 relaxed the lowest of them and further starts, with the charge +1, 0 or −1. Each charge's lowest state was then solved again, in every functional, with a free spin and a search for lower electronic states. A charge counts only if it stays at the defect. Its periodic images are removed by this study's own solution of Komsa and Pasquarello's model, with a Gaussian charge and a fitted dipole between layers of calculated permittivity, lined up at the far atoms. As a check, HSE06 relaxed each state again in a cell of twice the area, without that search. A layer's band edges are calculated apart, in the same functional on a k-mesh, and lined up by the potential at its inner atoms. They are the bulk material's, and lack a thin layer's confinement, though a monolayer's are those of the lone sheet. A crystal's have r²SCAN's shift from spin–orbit coupling, which nothing else has, and a glass's lie in the tails of its bands. No energy has vibrations or temperature.", "known_errors": "Against 10 measured levels of dangling bonds at Si and SiC under SiO₂, HSE06 was 0.58 eV off on average (28% of the gap). That failed our check, as it did no better between like cases than predicting no change. On Si its +1/0 levels were on average 0.31 eV too low (28%), and its 0/−1 levels 0.13 eV too high (12%). On SiC those of a C adatom over a second-layer C, which may not be the measured centre, were 2.01 eV too high (62%). Against 46 measured levels of main-group defects in bulk crystals, placed in the middle of such stacks' channels, HSE06 gave a value for 43, and was 0.13 eV off on average (7% of the gap). That missed our marks, but beat predicting no change between like cases. Against 24 measured levels of transition metals placed likewise, HSE06 was 0.18 eV off on average (13% of the gap). That passed our check. Against 9 measured levels in insulators, which are less surely assigned, HSE06 gave a value for 7, and was 0.54 eV off on average (8% of the insulator's calculated gap), mostly too low. That missed our marks, but beat predicting no change between like cases. Against 36 measured valence offsets at insulators, HSE06 was 0.73 eV off on average (36% of their size), mostly too low. That missed our marks, but beat predicting no change between like cases. HSE06's isotropic hyperfine couplings were a median of 22% from 9 measured ones. That missed our marks, but beat predicting no change between like cases. A 4×4 k-mesh moved r²SCAN's formation energies of seven defects by up to 0.03 eV (about 1%) in a stack on Si that is 12 Å wide, and a Si vacancy's by 0.18 eV (about 5%) in one of 11 Å. The search for forms had one round unless the method says two, and it can miss a lower one, above all in a glass. After one round, a harder search put some charge over 0.1 eV lower in r²SCAN in 18 of 70 random defects, by 0.55 eV on average (19% of those formation energies) and up to 1.3. After two, a third round did so in 8 of 50 others, by 0.47 eV on average (23% of those formation energies) and up to 1.0. A state with fewer than two unpaired electrons had our DFT code's light search for lower electronic states, and its standard one lowered none of 180 such states. In 139 defects, VASP's r²SCAN levels on the same structures differed by 0.02 eV on average (0.8% of the first layer's HSE06 gap).", "notes": ["In charge +1 it lies 3.4 Å into the amorphous HfSiO₄ from interface 1, the upper (001) face of Si under HfSiO₄.", "In charge −1 it lies 1.3 Å into the amorphous HfSiO₄ from interface 1, the upper (001) face of Si under HfSiO₄.", "At a level outside the gap of Si, one of the two charges would in time give its carrier to those bands. It stays at the defect here, since this thin cell's gap is wider or its own atoms hold it."], "conventions": "Edges, levels and orbitals count from each functional's own valence edge of Si, where that layer comes nearest to the defect. A formation energy has the Fermi level there, and exchanges atoms with H₂ molecules. Atoms keep their numbers in the clean stack. The near atoms' places count from the defect's centre, with z across the layers. Each is at its periodic image nearest that, so a bond may cross the cell's edge. An IAO charge is an atom's charge in our DFT code's intrinsic atomic orbitals. A distortion includes any shift of whole layers against each other, which so small a cell can exaggerate.", "band_edges_eV": {"HSE06": {"Si": {"valence": 0.0, "conduction": 1.13}, "amorphous HfSiO₄": {"valence": -2.76, "conduction": 3.14}}, "HISS": {"Si": {"valence": 0.0, "conduction": 1.41}, "amorphous HfSiO₄": {"valence": -3.17, "conduction": 3.57}}, "TASK": {"Si": {"valence": 0.0, "conduction": 1.0}, "amorphous HfSiO₄": {"valence": -2.51, "conduction": 3.21}}, "r²SCAN": {"Si": {"valence": 0.0, "conduction": 0.76}, "amorphous HfSiO₄": {"valence": -2.22, "conduction": 2.53}}, "G₀W₀ from HSE06, in the bulk crystal, on HSE06's scale, with no like correction to the defect's levels": {"known_error": "G₀W₀'s edges aren't shown to be better than the hybrids'. It has no vertex terms or vibrations, its gap of Si is 1.41 eV, or 26% over the 1.12 measured at room temperature, and a start from r²SCAN made seven crystals' gaps 6 to 15% narrower.", "Si": {"valence": -0.55, "conduction": 0.86}}}, "lowest held charges as the Fermi level rises through the gap of Si": {"HSE06": ["+1"], "HISS": ["+1", "−1"], "TASK": ["+1", "−1"], "r²SCAN": ["+1"]}, "charge_transition_levels": [{"charges": "+1/0", "eV": {"HSE06": 1.94, "HISS": 2.25, "TASK": 1.41, "r²SCAN": 1.51}, "against Si": {"over the conduction edge": ["HSE06", "HISS", "TASK", "r²SCAN"]}, "in_HSE06": {"both_charges_can_be_the_lowest": false, "mass_weighted_distortion_angstrom_root_u": 7.3, "note": "The two charges differ in their bonds, so the distortion and any relaxation energy include that rebonding, which may have a barrier.", "from the edges of Si, eV": {"over_valence": 1.94, "under_conduction": -0.82}, "from the edges of amorphous HfSiO₄, eV": {"over_valence": 4.71, "under_conduction": 1.19}, "at the fixed atoms of charge 0": {"vertical_level_eV": 0.04, "relaxation_energy_eV": 1.9}, "eV in a cell of twice the area": 1.96}}, {"charges": "+1/−1", "eV": {"HSE06": 1.15, "HISS": 1.35, "TASK": 0.68, "r²SCAN": 0.85}, "against Si": {"over the conduction edge": ["HSE06", "r²SCAN"], "in the gap": ["HISS", "TASK"]}, "in_HSE06": {"both_charges_can_be_the_lowest": true, "note": "The two charges differ in their bonds, so the distortion and any relaxation energy include that rebonding, which may have a barrier.", "from the edges of Si, eV": {"over_valence": 1.15, "under_conduction": -0.02}, "from the edges of amorphous HfSiO₄, eV": {"over_valence": 3.91, "under_conduction": 1.99}, "eV in a cell of twice the area": 1.2}}, {"charges": "0/−1", "eV": {"HSE06": 0.35, "HISS": 0.46, "TASK": -0.06, "r²SCAN": 0.18}, "against Si": {"in the gap": ["HSE06", "HISS", "r²SCAN"], "under the valence edge": ["TASK"]}, "in_HSE06": {"both_charges_can_be_the_lowest": false, "mass_weighted_distortion_angstrom_root_u": 12.4, "note": "The two charges differ in their bonds, so the distortion and any relaxation energy include that rebonding, which may have a barrier.", "from the edges of Si, eV": {"over_valence": 0.35, "under_conduction": 0.77}, "from the edges of amorphous HfSiO₄, eV": {"over_valence": 3.12, "under_conduction": 2.78}, "at the fixed atoms of charge 0": {"vertical_level_eV": 1.02, "relaxation_energy_eV": 0.67}, "eV in a cell of twice the area": 0.43}}], "U = E(q+1) + E(q−1) − 2E(q), in eV, by q": {"0": {"HSE06": -1.59, "HISS": -1.8, "TASK": -1.48, "r²SCAN": -1.33}}, "charge_states": [{"charge": "+1", "formation_energy_eV": {"HISS": -0.61, "r²SCAN": -0.08}, "in_HSE06": {"net_spin_moment_mu_B": 0, "atoms": [{"atom": "H235", "bonds_angstrom": {"O183": 0.969}, "iao_charge": 0.41}], "new_bonds_angstrom": {"O183–H235": 0.97}, "largest_move_of_a_host_atom_angstrom": {"within 5 Å": 0.25, "beyond": 0.07}, "included_correction_for_periodic_images_eV": 0.06, "near_atoms_angstrom": {"Si96": [-0.45, -1.2, -1.29], "Si104": [-2.2, -0.49, 0.17], "H108": [0.46, 2.31, 0.9], "O115": [-1.88, -0.53, 1.79], "O110": [1.66, -1.85, 0.95], "Si83": [1.04, 0.15, -2.55], "Si99": [0.85, -2.72, -0.15], "O170": [0.4, 0.49, 3.08], "Si91": [2.52, 1.54, -1.32], "Si97": [1.24, 3.06, -0.11], "Hf178": [1.97, -0.86, 2.57], "Si95": [-3.01, 1.47, -1.02], "O111": [3.46, 0.17, 1.57], "O106": [-0.17, -3.81, 0.54], "Hf134": [-1.29, -0.76, 3.65], "O171": [0.33, -2.16, 3.31], "O183": [-1.21, -4.31, 3.72], "H235": [-1.99, -3.79, 3.96]}}, "change of HSE06's formation energy in a cell of twice the area, eV": -0.02, "higher_forms_without_the_electronic_search": {"r²SCAN": [{"eV_higher": 0.64, "net_spin_moment_mu_B": 0, "new_bonds_angstrom": {"Si96–H235": 1.61, "Si104–H235": 1.67}, "broken_bonds_angstrom": {"Si96–Si104": 3.16}}, {"eV_higher": 0.84, "net_spin_moment_mu_B": 0, "new_bonds_angstrom": {"O106–H235": 0.98}}, {"eV_higher": 0.88, "net_spin_moment_mu_B": 0, "new_bonds_angstrom": {"O171–H235": 0.99}}, {"eV_higher": 1.05, "net_spin_moment_mu_B": 0, "new_bonds_angstrom": {"O142–Si162": 1.69, "O171–H235": 0.97}, "broken_bonds_angstrom": {"O142–Hf214": 2.86, "Si162–O171": 3.0}}]}}, {"charge": "0", "formation_energy_eV": {"HSE06": 1.56, "HISS": 1.65, "r²SCAN": 1.43}, "in_HSE06": {"net_spin_moment_mu_B": 1, "atoms": [{"atom": "H235", "bonds_angstrom": {"Si96": 1.573}, "iao_charge": -0.1}], "new_bonds_angstrom": {"Si96–H235": 1.57}, "largest_move_of_a_host_atom_angstrom": {"within 5 Å": 0.25, "beyond": 0.17}, "hirshfeld_spins": {"Si88": 0.18, "Si104": 0.17, "H235": 0.14, "Si96": 0.11}, "hyperfine_couplings_MHz": [{"atom": "H235", "isotope": "H-1", "isotropic": 365.4, "principal_values": [364.1, 364.9, 367.3]}, {"atom": "Si88", "isotope": "Si-29", "isotropic": -203.6, "principal_values": [-257.8, -177.1, -175.8]}, {"atom": "Si104", "isotope": "Si-29", "isotropic": -128.9, "principal_values": [-181.0, -103.7, -102.0]}, {"atom": "Si83", "isotope": "Si-29", "isotropic": -71.0, "principal_values": [-80.9, -66.3, -65.9]}], "localised_orbitals": [{"eV": 0.04, "spin": "up", "filling": 1.0, "share_on_the_near_atoms": 0.45, "largest_shares": {"Si88": 0.16, "H235": 0.12, "Si104": 0.12, "Si96": 0.09}}, {"eV": 1.01, "spin": "down", "filling": 0.0, "share_on_the_near_atoms": 0.47, "largest_shares": {"Si88": 0.15, "Si104": 0.14, "H235": 0.13, "Si96": 0.08}}], "included_correction_for_periodic_images_eV": 0.0, "near_atoms_angstrom": {"H235": [0.0, 0.0, 0.0], "Si96": [-0.33, -1.07, -1.11], "Si104": [-2.37, -0.53, 0.23], "H108": [0.46, 2.31, 0.9], "O115": [-2.0, -0.52, 1.82], "Si83": [1.07, 0.13, -2.6], "O110": [1.76, -2.0, 1.03], "Si99": [0.9, -2.76, -0.11], "O170": [0.36, 0.52, 3.07], "Si91": [2.51, 1.53, -1.34], "Si97": [1.22, 3.04, -0.14], "Hf178": [1.92, -0.88, 2.59], "Si95": [-3.04, 1.44, -1.02], "O111": [3.4, 0.17, 1.56], "O106": [-0.17, -3.85, 0.51], "O171": [0.24, -2.14, 3.31], "Hf134": [-1.32, -0.74, 3.67]}}, "change of HSE06's formation energy in a cell of twice the area, eV": 0.0, "higher_forms_without_the_electronic_search": {"HSE06": [{"eV_higher": 0.07, "net_spin_moment_mu_B": 1, "new_bonds_angstrom": {"Si103–H235": 1.5}, "broken_bonds_angstrom": {"Si92–Si103": 3.15}}], "r²SCAN": [{"eV_higher": 0.06, "net_spin_moment_mu_B": 1, "new_bonds_angstrom": {"Si103–H235": 1.5}, "broken_bonds_angstrom": {"Si92–Si103": 3.15}}]}}, {"charge": "−1", "formation_energy_eV": {"HSE06": 1.91, "HISS": 2.1, "r²SCAN": 1.61}, "in_HSE06": {"net_spin_moment_mu_B": 0, "atoms": [{"atom": "H235", "bonds_angstrom": {"Hf214": 1.938, "Hf172": 2.192}, "bond_angles_degrees": [101.4], "iao_charge": -0.29}, {"atom": "Si156", "bonds_angstrom": {"O154": 1.593, "O165": 1.627, "O185": 1.643, "O133": 1.659}, "bond_angles_degrees": [106.3, 107.4, 108.6, 108.8, 110.0, 115.4], "iao_charge": 1.77, "iao_charge_in_the_clean_stack": 1.72}, {"atom": "O226", "bonds_angstrom": {"Hf193": 1.921, "Hf204": 1.959}, "bond_angles_degrees": [106.7], "iao_charge": -0.7, "iao_charge_in_the_clean_stack": -0.78}], "new_bonds_angstrom": {"Hf172–H235": 2.19, "Hf214–H235": 1.94}, "broken_bonds_angstrom": {"Si156–O226": 2.82}, "largest_move_of_a_host_atom_angstrom": {"within 5 Å": 0.66, "beyond": 0.59}, "included_correction_for_periodic_images_eV": 0.03, "near_atoms_angstrom": {"Si96": [-0.48, -1.2, -1.31], "Si104": [-2.21, -0.51, 0.22], "H108": [0.52, 2.34, 0.94], "O110": [1.57, -1.8, 0.95], "O115": [-1.89, -0.54, 1.83], "Si83": [1.0, 0.11, -2.61], "Si99": [0.82, -2.71, -0.15], "O170": [0.32, 0.57, 3.09], "Si91": [2.45, 1.48, -1.4], "Si97": [1.24, 3.01, -0.17], "Hf178": [1.9, -0.87, 2.61], "Si95": [-3.02, 1.44, -1.01], "O111": [3.33, 0.29, 1.55], "O106": [-0.27, -3.76, 0.48], "Hf134": [-1.31, -0.71, 3.74], "O171": [0.33, -2.06, 3.47], "O154": [-1.48, 3.12, 3.31], "O185": [-2.13, 0.97, 4.6], "H235": [1.1, 5.12, 1.87], "Si156": [-2.54, 2.54, 4.35], "Hf214": [-0.39, 4.78, 3.06], "O133": [-4.05, 2.64, 3.68], "Hf172": [2.8, 4.96, 3.23], "Hf204": [-2.43, 0.01, 6.56], "O165": [-2.49, 3.5, 5.67], "O226": [-4.03, 1.08, 6.25], "Hf193": [-5.53, 0.0, 6.76]}}, "change of HSE06's formation energy in a cell of twice the area, eV": 0.07, "higher_forms_without_the_electronic_search": {"HSE06": [{"eV_higher": 0.14, "net_spin_moment_mu_B": 0, "new_bonds_angstrom": {"Si96–H235": 1.82, "Hf178–H235": 2.24}}], "r²SCAN": [{"eV_higher": 0.08, "net_spin_moment_mu_B": 0, "new_bonds_angstrom": {"Si96–H235": 1.81, "Hf178–H235": 2.23}}, {"eV_higher": 0.2, "net_spin_moment_mu_B": 0, "new_bonds_angstrom": {"Si102–H235": 1.49}}, {"eV_higher": 0.31, "net_spin_moment_mu_B": 0, "new_bonds_angstrom": {"Hf134–H235": 1.86}}, {"eV_higher": 0.43, "net_spin_moment_mu_B": 0, "new_bonds_angstrom": {"Si104–H235": 1.7, "Hf134–H235": 2.16}}, {"eV_higher": 0.53, "net_spin_moment_mu_B": 0, "new_bonds_angstrom": {"Si103–H235": 1.56}, "broken_bonds_angstrom": {"Si92–Si103": 2.72}}, {"eV_higher": 0.59, "net_spin_moment_mu_B": 0, "new_bonds_angstrom": {"Hf144–O174": 2.58, "Hf152–O212": 2.43, "Hf178–H235": 1.83, "Hf196–O203": 2.26}}, {"eV_higher": 0.94, "net_spin_moment_mu_B": 0, "new_bonds_angstrom": {"Si99–H235": 1.55}}]}}], "agreement_of_the_functionals": {"formation_energies_of_one_sign": "3 of 3"}, "run_times": ["r²SCAN relaxation in our DFT code (234 atoms): 97 s on 16 vCPUs (AMD EPYC).", "search of the defect's forms with the learned potential PET-MAD, 2 runs (235 atoms): 451 to 460 s each on 16 vCPUs (AMD EPYC, Intel Xeon).", "r²SCAN single point with a search for lower states in our DFT code (234 atoms): 191 s on 16 vCPUs (AMD EPYC).", "r²SCAN rough single points on the proposed forms in our DFT code, 8 runs (235 atoms): 27 to 210 s each on 16 vCPUs (AMD EPYC, AMD EPYC 9755, Intel Xeon, Intel Xeon Platinum 8488C).", "r²SCAN relaxation in our DFT code, 27 runs (234 to 235 atoms): 12 to 23 s each on one H100.", "relaxations with a learned potential, and not DFT, 6 runs (235 atoms): 9 to 20 s each on one shared H100.", "r²SCAN single point with a search for lower states in our DFT code, 4 runs (235 atoms): 15 s each on one H100.", "HSE06 relaxation in our DFT code (234 atoms): 419 s on 16 vCPUs (AMD EPYC).", "HSE06 single point with a search for lower states in our DFT code (234 atoms): 46 s on one H200.", "HSE06 relaxation in our DFT code, 8 runs (235 to 469 atoms): 16 to 95 s each on one H100.", "HSE06 single point with a search for lower states in our DFT code, 5 runs (235 atoms): 46 to 53 s each on one H100.", "HISS single point with a search for lower states in our DFT code, 4 runs (234 to 235 atoms): 60 to 94 s each on one H100.", "TASK single point with a search for lower states in our DFT code, 3 runs (235 atoms): 15 to 16 s each on one H100.", "TASK single point with a search for lower states in our DFT code (234 atoms): 209 s on 16 vCPUs (AMD EPYC).", "HSE06 relaxation in our DFT code (468 atoms): 43 s on one H200."]}